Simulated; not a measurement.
{"formula": "Sr2LaCu4O8", "space_group": "Cmmm", "property": "plasma frequency and Fermi velocity", "method": {"name": "r²SCAN", "program": "The DFT code and BoltzTraP2 26.3.1", "known_error": "In our tests on 28 metals, its plasma frequencies missed the measured ones by 13% in the median and were mostly too high, most of all in the magnets Fe and FeSn, at 1.7 and 2.6 times the measured."}, "notes": ["BoltzTraP2 interpolated the bands from 1138 irreducible k-points. The sums over the Fermi surface are at 300 K, without spin–orbit coupling. The plasma frequency is Drude's, unscreened. All electrons are taken to have one mean free path λ, which isn't calculated. Correlations that make electrons heavier are left out.", "These are the figures of the magnetic order that is given, and can change much with that order.", "The remaining notes are on the crystal's structure and ground state.", "Without a U, r²SCAN can turn an insulating oxide or halide with moments into a metal.", "r²SCAN can give a metal moments that are too large, or that the real one lacks, and can choose the wrong order."], "caution": "Some of these results are doubtful; see the notes after them.", "structure": {"cell": {"a": 3.866, "b": 26.844, "c": 3.809}, "sites": [["Sr", "4i", 0, 0.1363, 0], ["La", "2a", 0, 0, 0], ["Cu", "4j", 0, 0.2866, 0.5], ["Cu", "4j", 0, 0.4324, 0.5], ["O", "4i", 0, 0.4403, 0], ["O", "4j", 0, 0.0605, 0.5], ["O", "4j", 0, 0.2167, 0.5], ["O", "4j", 0, 0.3538, 0.5]], "relaxed_in": "r²SCAN", "starting_structure": "a calculated one, made by putting other elements into a structure from the Materials Project or the Crystallography Open Database and relaxing it with the learned potential PET-OMat"}, "values": {"plasma_frequency_eV": 2.22, "rms_fermi_velocity_1e5_m_per_s": 4.05, "resistivity_times_mean_free_path_1e-16_ohm_m2": 43.4, "lowest_plasma_frequency_eV": 0.6, "highest_plasma_frequency_eV": 3.72, "resistivity_times_mean_free_path_along_best_axis_1e-16_ohm_m2": 15.9, "resistivity_times_mean_free_path_along_worst_axis_1e-16_ohm_m2": 499}, "ground_state": {"method": "r²SCAN", "program": "dft", "energy_above_hull_meV_per_atom": 23, "magnetic_order": "antiferromagnetic"}, "notes_on_the_results": {"notes": ["The plasma frequency is 3.72 eV along a, 0.73 along c and 0.60 along b, with a root mean square of 2.22. On their own k-mesh, these sums have 0.15 states per eV and atom at the Fermi level.", "The resistivity times λ is 15.9 × 10⁻¹⁶ Ω m² along a, 236 along c and 499 along b, with a harmonic mean of 43.4.", "Its free electrons move almost only along one direction. Such a metal often opens a gap by a Peierls distortion, which needs a larger cell or less symmetry than the relaxation allows."]}, "run_times": {"this_property": ["r²SCAN single point with band energies, 14 runs (30 atoms, 242 k-points, spin-polarised): from 83 s (bands at 65 k-points) to 2.5 min (bands at 285 k-points) on 16 vCPUs (AMD EPYC), summing to 26 min.", "BoltzTraP2, band interpolation and Boltzmann transport, 4 runs (30 atoms, 12 bands): from 3 s (65 irreducible k-points) to 6 s (1,138 irreducible k-points) on 4 vCPUs (AMD EPYC), summing to 17 s.", "Together these used 7.0 vCPU-hours."]}}